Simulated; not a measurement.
{"what": "The passage of one Mo atom through monolayer GaSe with one Se vacancy in the upper face.", "series": ["Metals through monolayer GaSe with one Se vacancy in the upper face (the metal changes)", "Mo through openings in monolayer GaSe (the opening changes)", "Mo through sheets with one chalcogen vacancy in the upper face (the sheet changes)"], "method": "Plane-wave PAW DFT in our DFT code, with a smooth cutoff about 450 eV, Gaussian smearing of 0.01 eV, a dipole correction and a search for lower electronic states at each minimum and top. Structures, and every value that names no other method, are from r²SCAN+rVV10 on Γ alone, at its own lattice constant. The values of HSE06+rVV10, rev-vdW-DF2, RPBE are single points at those structures, and not their own minima or saddles. HSE06's rVV10 has our DFT code's own fitted damping. RPBE has no dispersion. Each value under energies includes the change that r²SCAN+rVV10 gave on a Γ-centred 3×3 k-mesh. The periodic cell is neutral, with one guest, and the sheet free-standing, with no substrate, metal film or field. Energies are static, with no zero-point or thermal terms, and with collinear spin and no spin–orbit coupling.", "search": "The learned potential PET-MAD-S 1.6 proposed the structures: it dropped the atom on up to ten spots of each face (or of one, where they're alike) and put it at 16 random places in the sheet, all within 2.8 Å of the defect's middle, and relaxed 6 ways through, of which 1 had its minima relaxed in DFT. The minima and tops given here were then relaxed in r²SCAN+rVV10, with every atom free and the cell fixed, the tops by a climbing elastic band. The atom was also dropped into the widest channel in r²SCAN+rVV10 itself. The path is the lowest over all those hops, which may be joined through copies by symmetry. Hops that looked far lower than the highest weren't climbed. No path was tried on which the atom stays behind in place of one of the sheet's, so a lower route may exist.", "lab_check": "The barriers are unchecked, as we found no measured one for a metal's passage through a known opening. Against related measurements, mostly on supported sheets or bulk crystals, r²SCAN+rVV10 missed two of our marks. Taking a top under the free atom's energy plus 0.3 eV as passable, it gave 4 of 5 reported outcomes (3 of them inferred with DFT's help), but not the only one that was blocked, Au at bilayer silica. For K on graphene it gave a binding 46% (0.46 eV) stronger, and a height just over 7% lower, than those on graphite, against marks of 25% and 7%. It met our marks on 6 bond lengths in graphene's holes (1.2% off on average; 4 are EXAFS fits of N-doped carbon powders) and on adatoms' sites and magnetism (5 of 6 right, but not Co's site).", "known_errors": "The search can miss a lower path or minimum. A second one, with other random starts and twice the effort, moved 5 of 58 random cases' barriers by over 0.1 eV: one down by 0.4 eV (53%), and four up by 8 to 14%. Another learned potential led DFT to a barrier over 0.1 eV lower in 2 of 27 (by 4 to 5%), and to such a deeper minimum in 1 of 28 (by 7% of its binding). Cells about twice as large moved 10 barriers by 0.05 eV on average (1.5% of their mean, but 45% of the smallest), and their binding energies by up to 7%, though the cases that depend most on the k-mesh weren't among them. In 4 cases VASP, on the same structures, differed by up to 0.02 eV in the barrier (at most 8%) and up to 0.13 eV in the binding energy (29% of that one).", "definitions": "A minimum counts if the guest has pulled none of the sheet's atoms from its place and lies within 3.6 Å of the defect's axis, or else only where no other was found. A landing is the lowest such one that an atom dropped from that side relaxed into, which can lie within the sheet, or at which the proposed paths stopped at over 2.9 Å from the middle on that side, if the way from there has the same top. A barrier is the path's top over that landing, so it leaves out the energy to get away again afterwards. The binding energy is the free atom's and the empty sheet's, less that of the deepest minimum that counts, which needn't lie on the path. A height is over the sheet's middle plane, as that lies about the atom. The solid metal is bcc Mo. An atom is out of its place if it has lost over half of its bonds or, except at a landing, if the guest has taken its site. Such exchanges weren't searched for, and can lie much deeper.", "doubts": ["Some of these results are doubtful; see the notes after them."], "empty_sheet": {"cell": "Ga32Se31", "unstrained_lattice_constant_A": 3.751, "faces_are_alike": false, "widest_straight_channel_radius_to_the_nuclei_A": 2.03, "cell_moment_muB": {"r²SCAN+rVV10": 0.0, "HSE06+rVV10": 0.0, "rev-vdW-DF2": 0.0, "RPBE": 0.0}, "highest_filled_and_lowest_empty_level_from_the_upper_vacuum_eV": {"r²SCAN+rVV10": [-5.81, -3.96], "HSE06+rVV10": [-6.02, -3.8]}, "about": "This is the lowest form that was found from starts near the plain cut. One whose atoms have hopped to other sites could be lower.", "largest_move_as_the_opening_relaxed_A": 0.32}, "free_atom_moment_muB": {"r²SCAN+rVV10": 6.0, "HSE06+rVV10": 6.0, "rev-vdW-DF2": 6.0, "RPBE": 6.0}, "outcome": "A trap lies on the path, out of which the atom has to climb about 4.2 eV in r²SCAN+rVV10, more than the barrier from above. On the way from below the atom meets a trap, out of which it has to climb about 3.1 eV in r²SCAN+rVV10, more than the barrier from that side. A negative barrier means that those single points put the top's structure under the landing's, so that they show no barrier at that structure. In r²SCAN+rVV10 the opening holds the atom 4.3 eV more tightly than the perfect sheet does, so getting away costs more than passing.", "energies": {"barrier_from_above_eV": {"r²SCAN+rVV10": 1.98, "HSE06+rVV10": 1.9, "rev-vdW-DF2": 1.56, "RPBE": 1.57}, "barrier_from_below_eV": {"r²SCAN+rVV10": 0.3, "HSE06+rVV10": 0.35, "rev-vdW-DF2": -0.11, "RPBE": 0.07}, "binding_energy_eV": {"r²SCAN+rVV10": 4.95, "HSE06+rVV10": 5.07, "rev-vdW-DF2": 5.43, "RPBE": 4.45}, "top_over_the_free_atom_eV": {"r²SCAN+rVV10": -0.83, "HSE06+rVV10": -0.95, "rev-vdW-DF2": -1.41, "RPBE": -0.58}, "top_over_the_deepest_minimum_eV": {"r²SCAN+rVV10": 4.12, "HSE06+rVV10": 4.12, "rev-vdW-DF2": 4.01, "RPBE": 3.87}, "deepest_minimum_over_the_solid_metal_eV": {"r²SCAN+rVV10": 1.04}, "top_over_the_solid_metal_eV": {"r²SCAN+rVV10": 5.16}, "deepest_minimum_over_an_adatom_on_the_perfect_sheet_eV": {"r²SCAN+rVV10": -4.31, "HSE06+rVV10": -4.38, "rev-vdW-DF2": -4.56, "RPBE": -4.14}, "top_over_an_adatom_on_the_perfect_sheet_eV": {"r²SCAN+rVV10": -0.18, "HSE06+rVV10": -0.26, "rev-vdW-DF2": -0.55, "RPBE": -0.27}}, "agreement": {"barrier_from_above": "The 4 functionals span 0.42 eV (21% of r²SCAN+rVV10's value), and agree on the sign.", "binding_energy": "The 4 functionals span 0.98 eV (20% of r²SCAN+rVV10's value), and agree on the sign.", "top_over_the_free_atom": "The 4 functionals span 0.83 eV (100% of r²SCAN+rVV10's value), and agree on the sign."}, "landing_from_above": {"height_A": 2.78, "nearest_neighbours_A": {"Ga": [2.54, 2.55, 2.84], "Se": [2.85, 2.85]}, "guest_hirshfeld_moment_muB": 3.39, "guest_bader_charge_e": 0.43, "largest_move_of_a_sheet_atom_A": 0.38, "cell_moment_muB": {"r²SCAN+rVV10": 4.0, "HSE06+rVV10": 4.0, "rev-vdW-DF2": 2.0, "RPBE": 4.0}, "highest_filled_and_lowest_empty_level_from_the_upper_vacuum_eV": {"r²SCAN+rVV10": [-5.46, -4.64], "HSE06+rVV10": [-5.72, -4.39]}}, "landing_from_below": {"height_A": -4.05, "nearest_neighbours_A": {"Se": [2.7, 2.72, 2.72], "Ga": [2.95]}, "guest_hirshfeld_moment_muB": 4.33, "guest_bader_charge_e": 0.7, "largest_move_of_a_sheet_atom_A": 0.59, "cell_moment_muB": {"r²SCAN+rVV10": 6.0, "HSE06+rVV10": 6.0, "rev-vdW-DF2": 4.0, "RPBE": 6.0}, "highest_filled_and_lowest_empty_level_from_the_upper_vacuum_eV": {"r²SCAN+rVV10": [-4.97, -4.42], "HSE06+rVV10": [-5.13, -4.32]}}, "deepest_minimum": {"height_A": 0.13, "nearest_neighbours_A": {"Ga": [2.47, 2.47, 2.47, 2.55, 2.55, 2.55], "Se": [2.74]}, "guest_hirshfeld_moment_muB": 1.3, "guest_bader_charge_e": 0.19, "largest_move_of_a_sheet_atom_A": 0.26, "cell_moment_muB": {"r²SCAN+rVV10": 2.0, "HSE06+rVV10": 2.0, "rev-vdW-DF2": 2.0, "RPBE": 2.0}, "highest_filled_and_lowest_empty_level_from_the_upper_vacuum_eV": {"r²SCAN+rVV10": [-5.37, -4.23], "HSE06+rVV10": [-5.73, -3.98]}}, "top_of_the_path": {"height_A": -3.65, "nearest_neighbours_A": {"Se": [2.51, 2.59, 2.67], "Ga": [2.57]}, "guest_hirshfeld_moment_muB": 3.87, "guest_bader_charge_e": 0.73, "sheet_bonds_opened": ["Ga–Se from 2.46 to 3.04 Å"], "largest_move_of_a_sheet_atom_A": 0.65, "cell_moment_muB": {"r²SCAN+rVV10": 2.0, "HSE06+rVV10": 4.0, "rev-vdW-DF2": 2.0, "RPBE": 2.0}, "about_the_moments": "On the finer k-mesh r²SCAN+rVV10 gives the cell 4.0 μB, so these moments, and the splitting of any levels, come partly from the coarser one.", "highest_filled_and_lowest_empty_level_from_the_upper_vacuum_eV": {"r²SCAN+rVV10": [-4.99, -4.66], "HSE06+rVV10": [-5.16, -4.4]}, "energy_of_bending_the_sheet_alone_eV": 1.38}, "path": {"about": "From above to below, in r²SCAN+rVV10, without the finer mesh. Energies count from the landing from above, and the images' include the smearing's entropy.", "steps": [{"minimum_eV": 0.0, "height_A": 2.78, "nearest_neighbours_A": {"Ga": [2.54, 2.55, 2.84], "Se": [2.85, 2.85]}}, {"hop": "climbed", "top_eV": 0.93, "images_height_A": [2.78, 2.89, 2.56, 2.06, 1.67, 0.81, 0.17, 0.13], "images_eV": [0.0, 0.06, 0.61, 0.89, 0.93, 0.49, -1.59, -2.13], "images_cell_moment_muB": [4.0, 4.0, 4.0, 2.0, 2.0, 2.0, 2.0, 2.0]}, {"minimum_eV": -2.13, "height_A": 0.13, "nearest_neighbours_A": {"Ga": [2.47, 2.47, 2.47, 2.55, 2.55, 2.55], "Se": [2.74]}}, {"hop": "not climbed, as it looked far lower than the highest"}, {"minimum_eV": -2.13, "height_A": 0.17, "nearest_neighbours_A": {"Ga": [2.47, 2.47, 2.47, 2.55, 2.55, 2.55], "Se": [2.74]}}, {"hop": "climbed", "top_eV": 0.2, "images_height_A": [0.17, 0.22, 0.02, -0.13, -0.23, -0.29, -0.31, -0.31, -0.3], "images_eV": [-2.13, -1.09, 0.2, -0.1, -0.26, -0.31, -0.33, -0.4, -0.55], "images_cell_moment_muB": [2.0, 2.0, 0.0, 0.0, 0.0, 0.0, 0.0, 0.0, 0.0]}, {"minimum_eV": -0.55, "height_A": -0.3, "nearest_neighbours_A": {"Ga": [2.48, 2.48, 2.48, 2.64, 2.64], "Se": [2.73, 2.94, 2.94]}}, {"hop": "climbed", "top_eV": 0.52, "images_height_A": [-0.3, -0.32, -0.3, -0.24, -0.19, -0.58, -0.96, -1.24, -1.32], "images_eV": [-0.55, -0.43, -0.4, -0.2, -0.02, 0.52, 0.08, -0.6, -0.77], "images_cell_moment_muB": [0.0, 0.0, 0.0, 0.0, 0.0, 0.0, 2.0, 2.0, 2.0]}, {"minimum_eV": -0.77, "height_A": -1.32, "nearest_neighbours_A": {"Ga": [2.46, 2.67], "Se": [2.48, 2.48, 2.49]}}, {"hop": "climbed", "top_eV": 2.03, "images_height_A": [-1.32, -1.45, -2.48, -3.0, -3.31, -3.65, -4.05], "images_eV": [-0.77, -0.12, 0.45, 1.25, 1.54, 2.03, 1.77], "images_cell_moment_muB": [2.0, 2.0, 2.0, 2.0, 2.0, 4.0, 6.0]}, {"minimum_eV": 1.77, "height_A": -4.05, "nearest_neighbours_A": {"Se": [2.7, 2.72, 2.72], "Ga": [2.95]}}], "crosses_this_far_from_the_axis_A": 0.1}, "structures": {"about": "Cartesian positions in Å, from r²SCAN+rVV10, of the guest and of 24 of the sheet's atoms about its way.", "cell": [[15.003, 0.0, 0.0], [-7.501, 12.993, 0.0], [0.0, 0.0, 19.0]], "empty": ["Ga -1.61 0.93 1.16", "Ga -1.81 1.04 -1.29", "Se 0.00 0.00 -2.59", "Se -1.82 3.13 2.33", "Se -1.87 3.25 -2.37", "Ga 1.85 -5.37 1.24", "Ga 0.00 -1.85 1.16", "Ga 0.00 -2.09 -1.29", "Se 1.80 -3.14 2.33", "Se 1.88 -3.25 -2.37", "Ga 1.61 0.93 1.16", "Ga 1.81 1.04 -1.29", "Se 3.62 0.01 2.33", "Se 3.75 -0.01 -2.37", "Se 1.82 3.13 2.33", "Se 1.87 3.25 -2.37", "Ga 3.75 -2.16 1.22", "Ga 3.76 -2.17 -1.21", "Se -3.62 0.01 2.33", "Se -3.75 -0.01 -2.37", "Ga -3.75 -2.16 1.22", "Ga -3.76 -2.17 -1.21", "Se -1.80 -3.14 2.33", "Se -1.88 -3.25 -2.37"], "landing_from_above": ["Mo 0.81 -0.47 2.67", "Ga -1.36 0.79 1.34", "Ga -1.76 1.01 -1.11", "Se 0.02 -0.01 -2.53", "Se -1.77 3.13 2.36", "Se -1.85 3.20 -2.29", "Ga 1.85 -5.43 1.24", "Ga -0.27 -2.09 1.03", "Ga -0.05 -2.18 -1.39", "Se 1.75 -3.14 2.35", "Se 1.88 -3.28 -2.41", "Ga 1.68 1.28 1.03", "Ga 1.86 1.14 -1.39", "Se 3.59 0.05 2.35", "Se 3.78 0.01 -2.41", "Se 1.90 3.31 2.36", "Se 1.87 3.33 -2.48", "Ga 3.68 -2.13 1.21", "Ga 3.71 -2.14 -1.22", "Se -3.59 -0.03 2.36", "Se -3.70 0.00 -2.29", "Ga -3.78 -2.19 1.23", "Ga -3.76 -2.19 -1.21", "Se -1.91 -3.30 2.36", "Se -1.95 -3.29 -2.48"], "landing_from_below": ["Mo 0.00 -2.22 -3.94", "Ga -1.78 0.77 1.18", "Ga -1.92 1.08 -1.27", "Se 0.00 0.08 -2.53", "Se -1.83 3.05 2.28", "Se -1.90 3.26 -2.42", "Ga 1.85 -5.32 1.29", "Ga -0.01 -1.30 1.35", "Ga 0.00 -1.98 -0.99", "Se 1.79 -3.08 2.32", "Se 1.86 -3.21 -2.22", "Ga 1.78 0.77 1.18", "Ga 1.93 1.08 -1.28", "Se 3.79 -0.01 2.38", "Se 3.80 -0.02 -2.45", "Se 1.84 3.05 2.28", "Se 1.90 3.27 -2.43", "Ga 3.77 -2.18 1.26", "Ga 3.84 -2.12 -1.18", "Se -3.79 -0.01 2.38", "Se -3.79 -0.02 -2.44", "Ga -3.77 -2.18 1.26", "Ga -3.84 -2.12 -1.18", "Se -1.80 -3.08 2.32", "Se -1.86 -3.21 -2.22"], "deepest_minimum": ["Mo 0.00 0.00 -0.09", "Ga -1.71 0.99 1.39", "Ga -1.87 1.08 -1.45", "Se 0.00 0.00 -2.83", "Se -1.88 3.23 2.42", "Se -1.90 3.31 -2.43", "Ga 1.86 -5.40 1.24", "Ga 0.00 -1.98 1.39", "Ga 0.00 -2.15 -1.45", "Se 1.86 -3.24 2.42", "Se 1.91 -3.30 -2.43", "Ga 1.71 0.99 1.39", "Ga 1.87 1.08 -1.45", "Se 3.74 0.01 2.42", "Se 3.81 -0.01 -2.43", "Se 1.88 3.23 2.42", "Se 1.90 3.31 -2.43", "Ga 3.71 -2.14 1.23", "Ga 3.72 -2.15 -1.21", "Se -3.74 0.01 2.42", "Se -3.81 -0.01 -2.43", "Ga -3.71 -2.14 1.23", "Ga -3.72 -2.15 -1.21", "Se -1.86 -3.24 2.42", "Se -1.91 -3.30 -2.43"], "top_of_the_path": ["Mo 0.06 -2.01 -3.51", "Ga -1.79 0.78 1.15", "Ga -1.89 1.07 -1.33", "Se 0.01 0.39 -2.79", "Se -1.83 3.04 2.27", "Se -1.91 3.29 -2.41", "Ga 1.84 -5.33 1.30", "Ga 0.00 -1.24 1.38", "Ga -0.02 -2.03 -0.95", "Se 1.79 -3.08 2.31", "Se 1.95 -3.28 -2.27", "Ga 1.79 0.79 1.14", "Ga 1.90 1.09 -1.33", "Se 3.78 -0.01 2.36", "Se 3.79 -0.03 -2.45", "Se 1.83 3.04 2.27", "Se 1.92 3.31 -2.41", "Ga 3.77 -2.18 1.26", "Ga 3.85 -2.12 -1.18", "Se -3.78 -0.01 2.37", "Se -3.79 -0.04 -2.44", "Ga -3.77 -2.19 1.27", "Ga -3.84 -2.14 -1.17", "Se -1.80 -3.09 2.32", "Se -1.92 -3.28 -2.24"]}, "notes_on_the_results": {"doubts": ["The top is a crossing of two electronic states, and not a smooth saddle. Other functionals would put that crossing elsewhere, so their single points there are probably too low."]}, "run_times": ["relaxation with r²SCAN+rVV10 in our DFT code (4 atoms): 10 s on 8 vCPUs (AMD EPYC).", "starting structures, relaxed by the learned potential PET-MAD-S 1.6 (63 atoms): 33 s on 4 vCPUs (AMD EPYC).", "r²SCAN+rVV10 relaxations in our DFT code, with searches for lower electronic states, 29 runs (63 to 64 atoms): 45 to 1,210 s each on 16 vCPUs (AMD EPYC, Intel Xeon).", "a search for resting places and paths, by the learned potential PET-MAD-S 1.6 (64 atoms): 2,142 s on 8 vCPUs (AMD EPYC).", "r²SCAN+rVV10 climbing elastic band in our DFT code, with a search for lower electronic states at its top, 5 runs (64 atoms): 1,266 to 4,099 s each on 16 vCPUs (AMD EPYC, Intel Xeon).", "single points in our DFT code, with searches for lower electronic states, by r²SCAN+rVV10, rev-vdW-DF2, RPBE, 6 runs (1 to 64 atoms): 29 to 1,395 s each on 16 vCPUs (AMD EPYC).", "HSE06+rVV10 single point in our DFT code, started from r²SCAN+rVV10's, with searches for lower electronic states, 6 runs (1 to 64 atoms): 16 to 51 s each on one H200.", "single points in our DFT code, with searches for lower electronic states, by r²SCAN+rVV10 (63 atoms): 91 s on 16 vCPUs (AMD EPYC).", "r²SCAN+rVV10 relaxation of the solid metal in our DFT code (1 atoms): 9 s on 8 vCPUs (AMD EPYC)."]}